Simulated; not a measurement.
{"material": "amorphous SiO₂/largely crystalline HfO₂ with an oxide layer of 50% Ce and 50% Ga", "family": "dipole layers between amorphous silica and largely crystalline hafnia", "design": {"dopant": "Ce", "codopant": "Ga", "share": 50}, "added_cations_1e14_per_cm2": {"Ce": 3.63, "Ga": 3.63}, "method": "Learned potentials made this structure. NEP89 quenched the two films, and PET-MAD relaxed them, and then, with every mass set to 25 u, melted the middle of the stack at 5000 K, held it at 3200 K for 4.5 ps, cooled it to 1400 K in 9 ps and then to 100 K, and relaxed it. r²SCAN at 500 eV (PAW, Γ point, dipole correction) then relaxed it for up to 12 steps, towards 0.12 eV/Å. Atoms tagged 0 stayed where the potentials put them, and those tagged 2 moved as one body. The undoped stacks' and crystalline oxides' values were calculated beforehand in the DFT code, with the same PAW files. A threshold shift is the vacuum step of a blank, which is the same stack with a layer of HfO₂, less this stack's.", "check_against_measurements": "This method missed its check: for six elements, differences between mean shifts were 0.32 V off, where 0.25 was allowed and predicting no change gives 0.44. That supports a large change's direction, and not its size. The other quantities are unchecked. No measured shift was compared for Ce. No measured shift was compared for Ga.", "limits": "There is no silicon channel, gate metal or fixed charge, and the layer was put at the interface by hand. The potentials have no explicit long-range electrostatics. PET-MAD's energies favour large dipoles more than r²SCAN's do, so it probably exaggerates differences between layers. The slab's free faces can set its gap. The melt's height is fixed by an assumed volume for each oxide, which the added thickness mostly repeats.", "note": "This is one small glass. Its step scatters from glass to glass by 0.6 to 1.2 V, depending on the layer, so only the mean of many is a prediction. A state's shares are as the DFT code divides it among the atoms, and another division would give other shares.", "zero_of_the_shifts": "The blank only adds HfO₂ to HfO₂, which should shift nothing, yet its vacuum step lies 0.26 ± 0.05 V from that of the stack with no layer, for an unknown cause. So the zero of these shifts is unsure by about that much, and those from the blank were mostly more negative than the measured ones. This layer's mean shift is negative from the blank and positive from the stack with no layer, so the calculation doesn't show which way it moves a threshold.", "threshold_shift_of_all_cells_V": {"mean": -0.253, "standard_error": 0.059, "cells": 126, "mean_from_the_stack_with_no_layer": 0.024}, "r2SCAN": {"vacuum_step_hafnia_less_silica_eV": -1.35, "slab_gap_eV": 1.533, "highest_filled_state_shares": {"Si": 0.0, "O": 0.95, "Hf": 0.04, "Ce": 0.01, "Ga": 0.0}, "lowest_empty_state_shares": {"Si": 0.0, "O": 0.05, "Hf": 0.0, "Ce": 0.94, "Ga": 0.0}, "threshold_shift_V": -0.625, "largest_force_left_eV_per_angstrom": 0.112, "dopants": {"Ce": {"effective_coordination_number": 5.59, "oxygen_bond_angstrom": 2.265, "share_of_its_oxygens_on_Si": 0.24, "share_of_its_oxygens_on_Hf": 0.71}, "Ga": {"effective_coordination_number": 4.21, "oxygen_bond_angstrom": 1.879, "share_of_its_oxygens_on_Si": 0.29, "share_of_its_oxygens_on_Hf": 0.65}}, "Si_O_Si_bridges": 44, "oxygens_on_one_Si": 8, "O_O_bonds": 0}, "structure_from_the_learned_potentials": {"cell_angstrom": [10.5, 10.5, 29.0], "elements": "Si Si O O O Si O Si Si O O Si O O Si O O O O O O Si O O Si Si Si Si O O O Si O O O O Si O Si O O O O O Si O O O Si O O Si O Si O O Si O O O Si O Si O O O O O Si O Si O O O O Hf O Hf O Hf O O Hf O Hf Hf O O Hf O O O Hf O Hf O Hf O O O Hf O Hf O Hf Hf O Hf O O O O O O O O O O O O Hf O O O O Hf Hf O O Hf O O O Hf Hf Hf O Hf O O Hf O O O Ce Ce O O O O O Ga Ga O Ce Ce Ga O O O Ga O O O O O", "tags": "0110110001000111101101101011110110011101111111001001001110100000110001002121111122221222211212122111112211122121112121212212121212222122211122111111111111111111111111", "positions_angstrom": [[5.265, 9.789, 6.165], [7.591, 5.74, 9.242], [8.58, 5.056, 10.324], [4.364, 3.748, 6.57], [0.368, 4.598, 11.359], [1.125, 4.844, 12.746], [2.082, 4.79, 7.221], [4.171, 7.804, 8.179], [0.012, 1.104, 6.892], [2.186, 3.787, 16.129], [4.382, 6.175, 7.898], [0.307, 8.926, 5.901], [2.952, 1.602, 7.375], [9.354, 1.741, 12.74], [9.404, 8.96, 11.095], [5.561, 1.897, 15.725], [5.173, 4.03, 12.747], [5.263, 8.869, 7.543], [9.725, 2.525, 10.296], [9.448, 0.018, 10.769], [6.665, 4.502, 8.691], [3.867, 8.534, 11.306], [1.793, 2.93, 9.116], [0.81, 10.486, 6.004], [10.073, 1.37, 11.39], [8.231, 9.89, 6.138], [1.368, 7.84, 12.853], [6.768, 7.468, 11.692], [2.689, 4.634, 12.382], [0.138, 8.559, 12.06], [0.596, 0.721, 8.39], [6.586, 1.286, 14.619], [0.874, 6.358, 13.239], [3.448, 6.298, 5.53], [4.139, 8.991, 5.239], [7.971, 8.626, 11.83], [2.751, 0.858, 11.375], [6.668, 2.995, 10.868], [2.056, 1.378, 8.708], [5.342, 8.227, 11.883], [9.419, 8.139, 9.713], [4.342, 7.115, 18.619], [6.756, 6.78, 10.212], [8.073, 1.724, 15.093], [9.885, 4.125, 10.199], [3.532, 2.174, 11.856], [1.498, 8.148, 5.11], [10.365, 4.466, 8.697], [6.549, 3.194, 12.488], [6.758, 9.815, 5.479], [2.825, 8.132, 7.32], [5.758, 3.493, 9.6], [8.307, 6.558, 7.99], [2.994, 7.885, 5.713], [3.947, 8.206, 9.719], [2.912, 0.591, 9.778], [3.888, 3.761, 11.797], [8.932, 0.849, 6.529], [1.742, 8.633, 14.2], [9.318, 9.075, 5.212], [3.603, 5.219, 6.79], [0.397, 2.699, 6.782], [4.455, 2.186, 7.177], [5.073, 0.924, 6.34], [4.398, 4.126, 10.277], [1.177, 1.098, 11.647], [5.297, 2.321, 8.576], [10.45, 8.149, 7.319], [1.056, 3.74, 7.891], [3.48, 10.015, 11.9], [9.045, 8.014, 8.149], [8.076, 9.159, 7.571], [2.126, 5.651, 23.83], [6.127, 4.604, 16.057], [9.122, 5.651, 23.827], [0.142, 8.492, 16.731], [2.196, 8.228, 16.901], [3.804, 5.411, 19.702], [0.563, 3.953, 13.955], [7.245, 1.059, 19.825], [9.115, 2.842, 23.886], [2.121, 0.401, 23.836], [0.373, 1.693, 23.464], [0.377, 0.439, 21.881], [0.305, 3.249, 19.404], [9.128, 9.53, 22.367], [9.127, 0.402, 23.838], [0.372, 3.166, 22.078], [3.874, 6.941, 23.463], [9.42, 9.284, 15.289], [6.569, 8.447, 17.292], [5.623, 8.091, 23.89], [7.739, 8.364, 19.09], [5.619, 0.401, 23.823], [0.389, 4.696, 16.313], [7.382, 0.434, 21.88], [2.125, 4.279, 22.359], [6.394, 9.658, 19.915], [0.409, 5.152, 18.363], [0.15, 2.856, 17.465], [5.623, 3.147, 17.416], [0.757, 0.079, 17.504], [9.119, 4.276, 22.361], [7.36, 5.687, 21.881], [0.246, 6.427, 19.901], [2.737, 8.34, 18.833], [1.624, 1.666, 19.548], [5.617, 4.281, 22.363], [2.126, 2.843, 23.887], [9.207, 4.382, 20.242], [2.124, 8.093, 23.889], [2.133, 9.783, 20.265], [5.44, 1.745, 20.102], [7.056, 0.844, 17.786], [7.378, 8.412, 22.078], [8.999, 9.739, 20.324], [5.619, 5.649, 23.841], [8.972, 7.121, 20.055], [3.862, 0.432, 21.875], [0.594, 8.253, 18.859], [5.625, 9.522, 22.36], [5.616, 2.841, 23.887], [2.292, 6.842, 20.091], [3.875, 8.408, 22.07], [3.457, 10.435, 15.736], [3.869, 1.692, 23.457], [3.593, 1.042, 19.768], [3.871, 3.155, 22.062], [7.033, 6.357, 18.611], [7.373, 6.94, 23.465], [0.377, 8.412, 22.068], [0.378, 5.688, 21.876], [7.366, 3.161, 22.068], [0.245, 10.394, 19.554], [0.377, 6.945, 23.459], [2.126, 9.529, 22.361], [3.878, 5.684, 21.879], [5.679, 6.491, 17.026], [7.514, 6.604, 15.682], [4.001, 9.934, 18.67], [7.369, 1.695, 23.459], [9.129, 8.091, 23.89], [4.501, 4.754, 17.894], [7.2, 3.308, 18.628], [9.213, 1.044, 16.853], [2.1, 1.756, 16.414], [4.68, 7.711, 15.67], [9.106, 4.084, 15.57], [0.219, 1.571, 15.285], [2.105, 4.238, 20.201], [7.721, 3.94, 13.332], [7.386, 4.884, 19.68], [9.591, 2.742, 14.206], [9.424, 1.57, 19.362], [7.708, 8.323, 14.55], [5.33, 10.175, 16.908], [7.555, 4.903, 14.918], [5.585, 4.654, 20.328], [6.448, 10.171, 14.811], [3.97, 1.927, 17.891], [3.14, 8.632, 15.348], [6.325, 1.702, 13.098], [0.02, 6.638, 16.156], [9.057, 9.323, 17.852], [2.675, 7.62, 11.904], [7.056, 6.694, 13.068]]}, "structure_after_r2SCAN": {"cell_angstrom": [10.5, 10.5, 29.0], "elements": "Si Si O O O Si O Si Si O O Si O O Si O O O O O O Si O O Si Si Si Si O O O Si O O O O Si O Si O O O O O Si O O O Si O O Si O Si O O Si O O O Si O Si O O O O O Si O Si O O O O Hf O Hf O Hf O O Hf O Hf Hf O O Hf O O O Hf O Hf O Hf O O O Hf O Hf O Hf Hf O Hf O O O O O O O O O O O O Hf O O O O Hf Hf O O Hf O O O Hf Hf Hf O Hf O O Hf O O O Ce Ce O O O O O Ga Ga O Ce Ce Ga O O O Ga O O O O O", "tags": "0110110001000111101101101011110110011101111111001001001110100000110001002121111122221222211212122111112211122121112121212212121212222122211122111111111111111111111111", "positions_angstrom": [[5.265, 9.789, 6.165], [7.597, 5.737, 9.231], [8.583, 5.045, 10.323], [4.364, 3.748, 6.57], [0.392, 4.386, 11.336], [1.11, 4.636, 12.743], [2.082, 4.79, 7.221], [4.171, 7.804, 8.179], [0.012, 1.104, 6.892], [2.28, 3.279, 16.022], [4.382, 6.175, 7.898], [0.307, 8.926, 5.901], [2.952, 1.602, 7.375], [9.309, 1.527, 12.65], [9.384, 8.876, 11.088], [5.634, 1.385, 15.749], [5.193, 3.801, 12.834], [5.263, 8.869, 7.543], [9.633, 2.457, 10.227], [9.5, -0.097, 10.656], [6.665, 4.502, 8.691], [3.783, 8.448, 11.303], [1.795, 2.927, 9.116], [0.81, 10.486, 6.004], [10.043, 1.282, 11.277], [8.231, 9.89, 6.138], [1.294, 7.642, 12.845], [6.716, 7.475, 11.614], [2.704, 4.504, 12.45], [0.06, 8.439, 12.124], [0.596, 0.721, 8.39], [6.626, 0.852, 14.568], [0.775, 6.155, 13.173], [3.448, 6.298, 5.53], [4.139, 8.991, 5.239], [7.913, 8.619, 11.761], [2.72, 0.788, 11.34], [6.674, 2.879, 10.88], [2.056, 1.378, 8.708], [5.264, 8.154, 11.879], [9.437, 8.043, 9.715], [4.458, 6.554, 18.58], [6.722, 6.79, 10.141], [8.145, 1.203, 15.026], [9.853, 4.059, 10.174], [3.532, 2.06, 11.874], [1.498, 8.148, 5.11], [10.365, 4.466, 8.697], [6.554, 2.952, 12.52], [6.758, 9.815, 5.479], [2.825, 8.132, 7.32], [5.786, 3.463, 9.624], [8.307, 6.558, 7.99], [2.994, 7.885, 5.713], [3.898, 8.184, 9.714], [2.931, 0.568, 9.75], [3.914, 3.642, 11.855], [8.932, 0.849, 6.529], [1.72, 8.281, 14.275], [9.318, 9.075, 5.212], [3.603, 5.219, 6.79], [0.397, 2.699, 6.782], [4.455, 2.186, 7.177], [5.073, 0.924, 6.34], [4.442, 4.075, 10.358], [1.15, 1.091, 11.558], [5.297, 2.321, 8.576], [10.45, 8.149, 7.319], [1.056, 3.74, 7.891], [3.35, 9.912, 11.897], [9.045, 8.014, 8.149], [8.076, 9.159, 7.571], [2.235, 5.033, 23.78], [6.24, 4.005, 16.169], [9.23, 5.033, 23.776], [0.263, 7.966, 16.652], [2.31, 7.649, 16.838], [3.903, 4.846, 19.675], [0.56, 3.709, 13.939], [7.365, 0.532, 19.78], [9.223, 2.223, 23.836], [2.229, -0.218, 23.786], [0.481, 1.074, 23.414], [0.485, -0.179, 21.83], [0.436, 2.67, 19.383], [9.237, 8.912, 22.316], [9.235, -0.216, 23.788], [0.48, 2.547, 22.028], [3.982, 6.323, 23.412], [9.453, 8.8, 15.287], [6.747, 7.924, 17.176], [5.732, 7.472, 23.839], [7.878, 7.825, 19.011], [5.728, -0.218, 23.772], [0.496, 4.163, 16.326], [7.49, -0.185, 21.83], [2.233, 3.66, 22.309], [6.527, 9.102, 19.799], [0.555, 4.592, 18.355], [0.33, 2.287, 17.436], [5.713, 2.557, 17.507], [0.877, -0.439, 17.408], [9.228, 3.658, 22.31], [7.468, 5.069, 21.83], [0.349, 5.871, 19.874], [2.84, 7.753, 18.776], [1.707, 1.06, 19.557], [5.725, 3.662, 22.313], [2.235, 2.225, 23.837], [9.337, 3.802, 20.202], [2.232, 7.475, 23.838], [2.233, 9.176, 20.21], [5.522, 1.168, 19.975], [7.175, 0.34, 17.726], [7.487, 7.793, 22.027], [9.119, 9.129, 20.281], [5.728, 5.03, 23.791], [9.054, 6.521, 19.977], [3.97, -0.187, 21.825], [0.699, 7.678, 18.778], [5.733, 8.904, 22.309], [5.725, 2.223, 23.837], [2.393, 6.267, 20.054], [3.983, 7.789, 22.019], [3.576, 9.918, 15.688], [3.977, 1.073, 23.406], [3.658, 0.431, 19.725], [3.979, 2.537, 22.011], [7.123, 5.81, 18.542], [7.482, 6.322, 23.414], [0.485, 7.793, 22.017], [0.487, 5.07, 21.825], [7.475, 2.543, 22.018], [0.336, 9.813, 19.478], [0.485, 6.326, 23.408], [2.234, 8.911, 22.311], [3.986, 5.066, 21.828], [5.765, 5.928, 17.002], [7.52, 6.037, 15.611], [4.081, 9.357, 18.586], [7.478, 1.076, 23.408], [9.237, 7.473, 23.84], [4.559, 4.165, 17.887], [7.336, 2.741, 18.669], [9.336, 0.529, 16.765], [2.255, 1.23, 16.308], [4.8, 7.255, 15.651], [9.203, 3.467, 15.669], [0.342, 1.107, 15.159], [2.242, 3.625, 20.157], [7.748, 3.659, 13.354], [7.51, 4.365, 19.666], [9.734, 2.315, 14.183], [9.531, 0.996, 19.318], [7.716, 7.836, 14.563], [5.448, 9.632, 16.867], [7.671, 4.295, 15.067], [5.696, 4.089, 20.283], [6.479, 9.726, 14.69], [4.0, 1.357, 17.856], [3.234, 8.125, 15.301], [6.318, 1.44, 13.102], [0.024, 6.103, 16.177], [9.214, 8.849, 17.826], [2.6, 7.501, 11.879], [7.041, 6.591, 12.913]]}, "run_times": ["melt and quench of 2 cells with the learned potential PET-MAD, 64 runs (166 atoms): 2,570 to 5,156 s each on 4 vCPUs (AMD EPYC, Intel Xeon).", "r²SCAN relaxation, 128 runs (166 atoms): 388 to 4,850 s each on 16 vCPUs (AMD EPYC, Intel Xeon).", "HSE06 single point, 4 runs (166 atoms): 879 to 1,239 s each on 16 vCPUs (AMD EPYC, Intel Xeon)."]}